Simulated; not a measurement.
{"formula": "Cu3In3O8", "space_group": "P2_1/c", "property": "magnetic ground state among collinear orders", "method": {"name": "r²SCAN", "program": "dft", "known_error": "On insulators without a U in our tests, it told rightly whether a magnet has a net moment or is an antiferromagnet in 124 of 135, missed measured ordered moments by 0.4 μB on average, and gave an order to 9 of 22 that really have none. Its competing phases and elements may have used one too. Put on one zero, their energies agreed within 0.13 meV per atom in nine of ten, but about one magnetic run in fifty ended in another state."}, "notes": ["The moments are spins alone, and a site's is that within a sphere whose radius is about 0.4 of its atom's shortest bond.", "A label such as Cu2 counts that element's sites, in the structure's order."], "caution": "Some of these results are doubtful; see the notes after them.", "structure": {"cell": {"a": 6.11, "b": 10.066, "c": 5.894, "beta": 110.75}, "sites": [["Cu", "2a", 0, 0, 0], ["Cu", "4e", 0.0242, 0.1922, 0.4954], ["In", "2d", 0.5, 0, 0.5], ["In", "4e", 0.4496, 0.6671, 0.477], ["O", "4e", 0.0197, 0.6511, 0.3353], ["O", "4e", 0.2975, 0.6561, 0.0792], ["O", "4e", 0.3227, 0.0128, 0.1031], ["O", "4e", 0.3522, 0.1724, 0.6242]], "relaxed_in": "r²SCAN", "starting_structure": "a calculated one from the Materials Project"}, "values": {"magnetic_order": "antiferromagnetic", "kind_of_order_is_decided_in_this_method": true, "net_moment_μB_per_formula_unit": 0.0, "site_moments_μB": {"Cu2": [0.55, -0.55], "O2": [0.05, -0.05], "O4": [0.06, -0.06]}, "list_of_orders": [{"order": "the ground state's order (spins opposed in all of the Cu2–Cu2 pairs at 3.16 Å, none at 3.89 Å, none at 5.88 Å and none at 6.24 Å)", "energy_meV_per_magnetic_atom": -27}, {"order": "spins opposed in all of the Cu2–Cu2 pairs at 3.16 Å, none at 3.89 Å, half at 5.88 Å and none at 6.24 Å", "energy_meV_per_magnetic_atom": -25}, {"order": "spins opposed in all of the Cu2–Cu2 pairs at 3.16 Å, all at 3.89 Å, none at 5.88 Å and all at 6.24 Å", "energy_meV_per_magnetic_atom": -23}, {"order": "spins opposed in all of the Cu2–Cu2 pairs at 3.16 Å, all at 3.89 Å, half at 5.88 Å and all at 6.24 Å", "energy_meV_per_magnetic_atom": -21}, {"order": "parallel spins", "energy_meV_per_magnetic_atom": 0}]}, "ground_state": {"method": "r²SCAN", "program": "dft", "energy_above_hull_meV_per_atom": 32}, "notes_on_the_results": {"notes": ["By their coarse meshes of k-points, the list's energies can be several meV off.", "Spins are opposed in all of the Cu2–Cu2 pairs at 3.17 Å and in none at 3.88 Å. The spins form alternating (1 0 −2) layers, 2.9 Å apart.", "This is the lowest state found from 14 collinear starts. The list's distances and energies, per magnetic atom, are from rougher runs with fewer k-points, on the structure relaxed from parallel spins. With the two compared states relaxed and with the full k-points, this state lies 33 meV per magnetic atom below parallel spins. The list leaves out further states, from −16.8 up. In the list, the state at 0 is a metal. The atoms that count as magnetic here are 2/3 of the Cu.", "Without a U, the gap in r²SCAN of a compound with moments on an open d shell can be several times too narrow."]}}